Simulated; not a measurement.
{"formula": "Ca2Zn3In", "space_group": "Fmmm", "property": "plasma frequency and Fermi velocity", "method": {"name": "r²SCAN", "program": "The DFT code and BoltzTraP2 26.3.1", "known_error": "In our tests on 28 metals, its plasma frequencies missed the measured ones by 13% in the median and were mostly too high, most of all in the magnets Fe and FeSn, at 1.7 and 2.6 times the measured."}, "notes": ["BoltzTraP2 interpolated the bands from 6906 irreducible k-points. The sums over the Fermi surface are at 300 K, without spin–orbit coupling. The plasma frequency is Drude's, unscreened. All electrons are taken to have one mean free path λ, which isn't calculated. Correlations that make electrons heavier are left out."], "caution": "The crystal's structure or ground state is in some doubt; see the notes after the results.", "values": {"plasma_frequency_eV": 4.82, "rms_fermi_velocity_1e5_m_per_s": 6.41, "resistivity_times_mean_free_path_1e-16_ohm_m2": 15.1, "lowest_plasma_frequency_eV": 4.34, "highest_plasma_frequency_eV": 5.49, "resistivity_times_mean_free_path_along_best_axis_1e-16_ohm_m2": 12.6, "resistivity_times_mean_free_path_along_worst_axis_1e-16_ohm_m2": 17.6}, "structure": {"cell": {"a": 7.404, "b": 9.208, "c": 15.963}, "sites": [["Ca", "8f", 0.25, 0.25, 0.25], ["Ca", "8g", 0.2462, 0, 0], ["Zn", "8i", 0, 0, 0.162], ["Zn", "16m", 0, 0.2431, 0.0807], ["In", "8i", 0, 0, 0.3341]], "relaxed_in": "r²SCAN", "starting_structure": "a calculated one from the Alexandria database"}, "ground_state": {"method": "r²SCAN", "program": "dft", "energy_above_hull_meV_per_atom": 34, "magnetic_order": "none"}, "notes_on_the_results": {"notes": ["The plasma frequency is 5.49 eV along a, 4.57 along c and 4.34 along b, with a root mean square of 4.82. On their own k-mesh, these sums have 0.49 states per eV and atom at the Fermi level.", "The resistivity times λ is 12.6 × 10⁻¹⁶ Ω m² along a, 16.1 along c and 17.6 along b, with a harmonic mean of 15.1.", "The remaining notes are on the crystal's structure and ground state.", "Another structure of this formula, one built by analogy with a form of Ca₂Zn₃Ga, in space group Cm, lies 26 meV per atom below the crystal."]}, "run_times": {"this_property": ["r²SCAN single point with band energies, 14 runs (12 atoms, 189 k-points): from 17 s (bands at 60 k-points) to 91 s (bands at 2,302 k-points) on 16 vCPUs (AMD EPYC), summing to 11 min.", "BoltzTraP2, band interpolation and Boltzmann transport, 5 runs (12 atoms, 7 bands): from 5 s (60 irreducible k-points) to 39 s (2,526 irreducible k-points) on 4 vCPUs (AMD EPYC), summing to 68 s.", "BoltzTraP2, band interpolation and Boltzmann transport (12 atoms, 7 bands, 6,906 irreducible k-points): 3.9 min on 32 vCPUs (AMD EPYC).", "Together these used 5.1 vCPU-hours."]}}